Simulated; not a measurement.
{"formula": "Ca2SnVO6", "space_group": "P2_1/c", "property": "band gap and magnetic moments under pressure", "method": {"name": "r²SCAN+U (U = 1 eV on V), from cells of slightly less and more volume with the shape and atoms relaxed, at 0 K", "program": "dft", "known_error": "In our tests of r²SCAN on nine mostly stiff crystals without moments, the gap's dE/d ln V was on average 1.0 eV from the measured one and its dE/dP 7 meV per GPa, though a soft crystal's error per GPa can be many times that, and those tests say nothing of a magnet's slopes."}, "notes": ["The slopes leave out spin–orbit coupling, which can change them.", "The remaining notes are on the crystal's structure and ground state.", "r²SCAN+U can choose the wrong magnetic order, or give one to a crystal that really has none.", "A U can give moments to a compound with one d electron that really has none, as it does the metal SrVO₃, and VO₂, whose ions really pair."], "structure": {"cell": {"a": 5.383, "b": 5.553, "c": 9.403, "beta": 124.38}, "sites": [["Ca", "4e", 0.262, 0.0508, 0.7504], ["Sn", "2a", 0, 0, 0], ["V", "2d", 0.5, 0, 0.5], ["O", "4e", 0.1638, 0.0303, 0.255], ["O", "4e", 0.2622, 0.6936, 0.0438], ["O", "4e", 0.3528, 0.2092, 0.0506]], "relaxed_in": "r²SCAN+U (U = 1 eV on V)", "starting_structure": "a calculated one from the Alexandria database"}, "values": {"gap_slope_with_pressure_meV_per_GPa": -6.3, "gap_slope_with_log_volume_eV": 1.12, "least_direct_gap_slope_with_log_volume_eV": 1.01, "log_moment_slope_with_log_volume": 0.42, "hydrostatic_bulk_modulus_GPa": 176}, "ground_state": {"method": "r²SCAN+U", "program": "dft", "energy_above_hull_meV_per_atom": 28, "band_gap_eV": 1.16, "band_gap_with_spin_orbit_eV": 1.16, "magnetic_order": "ferromagnetic"}, "notes_on_the_results": {"notes": ["With 2% less and more volume (steps of 0.02 in ln V), and the shape and atoms relaxed, in the same magnetic order, the pressure changes by +3.69 and −3.37 GPa, which is a bulk modulus of 176 GPa. Each 1% of volume changes a by 0.34%, b by 0.31% and c by 0.34%, and the angles too.", "The r²SCAN+U gap changes by −21 meV when squeezed and by +24 meV when stretched, so dE/d ln V is 1.12 eV and dE/dP is −6.3 meV per GPa.", "The least direct gap changes by −19 meV when squeezed and by +21 meV when stretched, so its dE/d ln V is 1.01 eV and its dE/dP is −5.7 meV per GPa.", "The integral of the spin density's size, which is 0.12 μB per atom, changes by −0.80% when squeezed and by +0.87% when stretched, so d ln m/d ln V is 0.42. The net moment doesn't change."]}, "run_times": {"this_property": ["r²SCAN+U relaxation in a fixed cell, 7 runs (20 atoms, 168 k-points, spin-polarised): from 35 s (2 steps) to 73 s (4 steps) on 16 vCPUs (AMD EPYC), summing to 6.3 min.", "r²SCAN+U single point with band energies, 3 runs (20 atoms, 168 k-points, spin-polarised): from 28 s (bands at 50 k-points) to 44 s (bands at 70 k-points) on 16 vCPUs (AMD EPYC), summing to 1.8 min.", "Together these used 2.2 vCPU-hours."]}}